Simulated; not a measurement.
{"formula": "CaSO4·2H2O", "space_group": "C2/c", "property": "refractive index and optical absorption", "method": {"name": "r²SCAN+rVV10 by independent particles, moved to HSE06's gap, without excitons, local fields, phonons or spin–orbit coupling", "program": "dft", "known_error": "In our tests on 54 crystals with direct gaps over 1.2 eV, it missed the refractive index measured below the gap by 3% on average, while Abbe numbers were about a quarter too high, and absorption near the edge was often only half the measured."}, "notes": ["Local fields would lower the index and the absorption most for light polarised perpendicular to its layers. In our tests on four layered semiconductors, that index less the one within the layers was 0.2 to 0.6 too high, so a large birefringence may be half the real one, and a small one many times too small or of the wrong sign.", "The onsets share the error of HSE06's gap. In our tests on 19 crystals other than halides to which it gave over 6 eV, HSE06 missed the measured gap, mostly an edge of absorption, by 0.65 eV on average, and was usually too narrow.", "The remaining notes are on the crystal's structure and ground state.", "The gap in r²SCAN+rVV10 is typically 20 to 30% too narrow, by our tests."], "caution": "The crystal's structure or ground state is in some doubt; see the notes after the results.", "values": {"refractive_index_at_long_wavelengths": 1.56, "electronic_permittivity": 2.42, "refractive_index_at_589_nm": 1.57, "refractive_index_at_589_nm_by_polarisation": {"nearly perpendicular to the bc plane": 1.56, "along b": 1.57, "at 8° from c": 1.57}, "birefringence_at_long_wavelengths": 0.015, "birefringence_at_589_nm": 0.015, "abbe_number": 85, "onset_of_direct_absorption_at_1_per_μm_eV": 8.11, "onset_above_band_gap_eV": 0.22, "onset_of_direct_absorption_at_10_per_μm_eV": 9.45, "direct_absorption_at_589_nm_per_μm": 0, "efficiency_of_an_ideal_solar_cell_0.5_μm_thick_by_direct_absorption_percent": 0.0}, "measured": ["Measured: refractive index 1.52 (gypsum, at 589 nm, mean index).", "Measured: refractive index 1.53 (gypsum, at 589 nm).", "Measured: refractive index 1.52 (gypsum, at 589 nm).", "Measured: refractive index 1.5226 (at 589 nm).", "Measured: size of the birefringence 0.009 (gypsum, single crystal, at 589 nm).", "Measured: size of the birefringence 0.01 (gypsum, at 589 nm, massive alabaster variety).", "Measured: size of the birefringence 0.01 (gypsum, at 589 nm)."], "structure": {"cell": {"a": 6.224, "b": 15.019, "c": 5.647, "beta": 115.06}, "sites": [["Ca", "4e", 0, 0.1681, 0.25], ["H", "8f", 0.2366, 0.4133, 0.244], ["H", "8f", 0.2492, 0.0024, 0.5886], ["S", "4e", 0, 0.6731, 0.25], ["O", "8f", 0.0866, 0.2712, 0.5929], ["O", "8f", 0.2036, 0.3827, 0.9205], ["O", "8f", 0.2195, 0.0662, 0.5775]], "relaxed_in": "r²SCAN+rVV10", "starting_structure": "a measured one from the Crystallography Open Database"}, "ground_state": {"method": "r²SCAN+rVV10", "program": "dft", "energy_above_hull_meV_per_atom": 2, "magnetic_order": "none"}, "notes_on_the_results": {"notes": ["Every transition is moved up by 1.32 eV, which makes the least direct gap 7.90 eV, as in HSE06. That is also its band gap, to within 0.02 eV.", "The transition across r²SCAN+rVV10's least direct gap, at Γ, is forbidden or nearly so: its Kane energy 2|p|²/m is under 0.01 eV. The first transition at that point whose mean Kane energy is 1 eV or more lies 0.12 eV higher.", "Some polarisation reaches 1 per μm at 8.03 eV, and at 8.97 eV all of them do, a spread of 0.94 eV. The first polarisation lies along a and the last along b, 90° apart.", "Up to 15 eV, the mean ε₂, smoothed, has peaks of 3.2 at 10.5 eV, 3.0 at 12.4 eV and 2.2 at 14.7 eV.", "The remaining notes are on the crystal's structure and ground state.", "Learned potentials relaxed some other structures of this formula and put them higher, and DFT didn't calculate them, so one may still be lower."]}, "run_times": {"this_property": ["HSE06 single point with band energies (24 atoms, 24 k-points, bands at 5 k-points): 13 s on 16 vCPUs (AMD EPYC).", "r²SCAN+rVV10 single point with independent-particle optics, 2 runs (24 atoms, 75 k-points): 10 s (1 k-point for the optics, 56 empty bands) and 82 s (76 empty bands) on 16 vCPUs (AMD EPYC).", "Together these used 28 vCPU-minutes."]}}